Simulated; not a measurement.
{"formula": "TiSn9O20", "space_group": "C2/m", "property": "Mössbauer parameters", "of": {"nucleus": "119Sn"}, "method": {"name": "r²SCAN", "program": "dft", "known_error": "In our tests its isomer shifts missed 27 measured ones by 0.12 mm/s on average, and its splittings were typically a quarter off, and too large for tin(II)."}, "notes": ["The parameters are for atoms at rest. Velocities are for the γ ray of 23.87 keV. The splitting has the sign of eQVzz, for the excited level's tabulated quadrupole moment Q of −132 mb (Stone, IAEA, INDC(NDS)-0833, 2021). A site's number counts its element's sites in the structure's order.", "The isomer shift is against CaSnO₃ or SnO₂, from the density at the nucleus by a straight line that is fitted to the measured shifts of 27 sites. How well it ranks similar crystals hasn't been tested.", "Spin–orbit coupling is left out, which can move the gradients at and beside Sn. In our tests it moved some heavy elements' by next to nothing, and Bi's in Bi₂Se₃ by over half.", "The remaining notes are on the crystal's structure and ground state.", "The gap in r²SCAN is typically 20 to 30% too narrow, by our tests."], "values": {"sites": {"Sn1": {"isomer_shift_mm_per_s": 0.04, "quadrupole_splitting_mm_per_s": 0.5, "Vzz_1e21_V_per_m2": -5.87, "asymmetry": 0.35, "Vzz_axis": "at 40° to its shortest bond (to O)"}, "Sn2": {"isomer_shift_mm_per_s": 0.04, "quadrupole_splitting_mm_per_s": -0.51, "Vzz_1e21_V_per_m2": 6.14, "asymmetry": 0.23, "Vzz_axis": "at 89° to its shortest bond (to O)"}, "Sn3": {"isomer_shift_mm_per_s": 0.04, "quadrupole_splitting_mm_per_s": -0.48, "Vzz_1e21_V_per_m2": 5.27, "asymmetry": 0.79, "Vzz_axis": "along b"}, "Sn4": {"isomer_shift_mm_per_s": 0.03, "quadrupole_splitting_mm_per_s": -0.49, "Vzz_1e21_V_per_m2": 5.58, "asymmetry": 0.58, "Vzz_axis": "at 89° to its shortest bond (to O)"}, "Sn5": {"isomer_shift_mm_per_s": 0.06, "quadrupole_splitting_mm_per_s": -0.43, "Vzz_1e21_V_per_m2": 4.92, "asymmetry": 0.59, "Vzz_axis": "along b"}}, "mean_isomer_shift_mm_per_s": 0.04}, "structure": {"cell": {"a": 14.379, "b": 6.705, "c": 7.425, "beta": 92.48}, "sites": [["Ti", "2a", 0, 0, 0], ["Sn", "2c", 0, 0, 0.5], ["Sn", "4i", 0.1976, 0, 0.1988], ["Sn", "4i", 0.1994, 0, 0.7015], ["Sn", "4i", 0.3992, 0, 0.4013], ["Sn", "4i", 0.4012, 0, 0.9022], ["O", "4g", 0, 0.2987, 0], ["O", "4i", 0.0565, 0, 0.2469], ["O", "4i", 0.1329, 0, 0.9428], ["O", "4i", 0.2599, 0, 0.4554], ["O", "4i", 0.338, 0, 0.1451], ["O", "4i", 0.4618, 0, 0.6567], ["O", "8j", 0.1009, 0.1946, 0.5952], ["O", "8j", 0.1999, 0.3056, 0.1976]], "relaxed_in": "r²SCAN", "starting_structure": "a calculated one from the Materials Project"}, "ground_state": {"method": "r²SCAN", "program": "dft", "energy_above_hull_meV_per_atom": 11, "magnetic_order": "none"}, "notes_on_the_results": {"notes": ["By Löwdin's projections, Sn1's valence shell holds 0.80 s and 1.43 p electrons, of which the p orbital along the axis of Vzz holds 0.48 electrons, and the two across it 0.48 each on average; Sn2's valence shell holds 0.81 s and 1.43 p electrons, of which the p orbital along the axis of Vzz holds 0.46 electrons, and the two across it 0.48 each on average; Sn4's valence shell holds 0.80 s and 1.43 p electrons, of which the p orbital along the axis of Vzz holds 0.46 electrons, and the two across it 0.48 each on average. These counts move charge from anions to cations, so they compare only between sites with like neighbours, and to about 0.03 electron. In our tests an imbalance of under 0.2 electron followed the gradient poorly. In a few test crystals an s electron was worth about +3.6 mm/s of shift, and a p electron −0.4."]}, "run_times": {"this_property": ["r²SCAN single point with electric field gradients (30 atoms, 120 k-points): 14 s on 16 vCPUs (AMD EPYC).", "r²SCAN single point (30 atoms, 120 k-points): 18 s on 16 vCPUs (AMD EPYC).", "Together these used 8.5 vCPU-minutes."]}}